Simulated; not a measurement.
{"formula": "CoSb2O4", "space_group": "P4_2/m", "property": "Bader charges", "method": {"name": "r²SCAN+U (U = 2.3 eV on Co), with Bader's analysis of the density", "program": "our DFT code", "known_error": "In our tests on over 100 crystals, our DFT code's and VASP's mean charges of an element differed by 0.01 e in the median, and by about 0.3 e at most, in perchlorates, where our DFT code's match a calculation with all the electrons."}, "notes": ["A Bader charge is not an oxidation state: in a salt it's usually smaller, and in an alloy it also counts how the atoms share the space.", "Our own script averages the atoms' charges, and gives any maximum of the density on a bond between two like atoms of a non-metal or metalloid to those atoms.", "The values leave out spin–orbit coupling.", "The remaining notes are on the crystal's structure and ground state.", "In our tests on oxides, the gap in r²SCAN with a U missed measured ones by 0.5 eV on average, and was about as often too wide as too narrow.", "r²SCAN+U can choose the wrong magnetic order, or give one to a crystal that really has none.", "With a U, an order of the d orbitals can distort a crystal far more than it really does."], "structure": {"cell": {"a": 8.542, "c": 5.962}, "sites": [["Co", "4i", 0, 0.5, 0.246], ["Sb", "4j", 0.165, 0.1722, 0], ["Sb", "4j", 0.3348, 0.6784, 0], ["O", "4j", 0.1384, 0.3985, 0], ["O", "4j", 0.3616, 0.904, 0], ["O", "8k", 0.1771, 0.6799, 0.2483]], "relaxed_in": "r²SCAN+U (U = 2.3 eV on Co)", "starting_structure": "a calculated one from the Materials Project"}, "values": {"mean_charges_e": {"Co": 1.42, "Sb": 1.89, "O": -1.3}, "mean_basin_volumes_Å3": {"Co": 9.0, "Sb": 22.6, "O": 13.7}}, "ground_state": {"method": "r²SCAN+U", "program": "our DFT code", "energy_above_hull_meV_per_atom": 0, "magnetic_order": "antiferromagnetic"}, "notes_on_the_results": {"notes": ["The remaining notes are on the crystal's structure and ground state.", "The crystal's structure is within 0.1 Å of space group P4_2/mbc.", "The crystal's relaxation began in space group P4_2/mbc with 28 atoms in the primitive cell, and didn't keep that symmetry."]}, "run_times": {"this_property": ["Our DFT code, r²SCAN+U single point with Bader charges (28 atoms, 90 k-points, spin-polarised): 60 s on 16 vCPUs (AMD EPYC)."]}}